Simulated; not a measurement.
{"formula": "C6H10N4O", "space_group": "P-1", "property": "electric field gradients and quadrupole couplings", "method": {"name": "r²SCAN+rVV10", "program": "dft", "known_error": "In our tests on 74 crystals, 83 quadrupole couplings of various elements lay typically 10% from the measured ones, and within 25% four times in five, though small ones can be far off."}, "notes": ["The gradients are for atoms at rest. Vzz is the tensor's principal value of largest size. A coupling is the size of eQVzz/h, for the isotope's tabulated quadrupole moment Q (Stone, IAEA, INDC(NDS)-0833, 2021). A site's number counts its element's sites in the structure's order.", "Our tests had no ²H, and no ¹⁴N in a molecule. Where water or a CH₃, NH₃ or NH₄ group turns, a measured coupling is an average, and can be far smaller.", "The remaining notes are on the crystal's structure and ground state.", "In a crystal of molecules, the gap in r²SCAN+rVV10 was typically 35 to 45% narrower than by G₀W₀ in our tests."], "caution": "Some of these results are doubtful; see the notes after them.", "structure": {"cell": {"a": 7.135, "b": 8.011, "c": 8.44, "alpha": 71.11, "beta": 64.8, "gamma": 75.89}, "sites": [["C", "2i", 0.0408, 0.1855, 0.1087], ["C", "2i", 0.0589, 0.3149, 0.1856], ["C", "2i", 0.1025, 0.5508, 0.762], ["C", "2i", 0.2518, 0.3125, 0.1918], ["C", "2i", 0.2997, 0.6899, 0.2843], ["C", "2i", 0.3982, 0.8766, 0.4136], ["H", "2i", 0.1536, 0.9083, 0.9534], ["H", "2i", 0.1333, 0.7292, 0.3507], ["H", "2i", 0.2715, 0.7321, 0.8528], ["H", "2i", 0.2343, 0.9107, 0.493], ["H", "2i", 0.3316, 0.6637, 0.1561], ["H", "2i", 0.3537, 0.5731, 0.3708], ["H", "2i", 0.3538, 0.9496, 0.1704], ["H", "2i", 0.4305, 0.1907, 0.8281], ["H", "2i", 0.4646, 0.7589, 0.4904], ["H", "2i", 0.4831, 0.9887, 0.3733], ["O", "2i", 0.197, 0.0747, 0.049], ["N", "2i", 0.142, 0.8174, 0.8978], ["N", "2i", 0.2403, 0.4406, 0.7194], ["N", "2i", 0.4139, 0.3059, 0.1972], ["N", "2i", 0.4141, 0.8383, 0.2479]], "relaxed_in": "r²SCAN+rVV10", "starting_structure": "a measured one from the Crystallography Open Database"}, "values": {"sites": {"C1": {"Vzz_1e21_V_per_m2": 3.18, "asymmetry": 0.39}, "C2": {"Vzz_1e21_V_per_m2": -3.67, "asymmetry": 0.33}, "C3": {"Vzz_1e21_V_per_m2": -3.57, "asymmetry": 0.05}, "C4": {"Vzz_1e21_V_per_m2": -3.68, "asymmetry": 0.08}, "C5": {"Vzz_1e21_V_per_m2": 3.97, "asymmetry": 0.15}, "C6": {"Vzz_1e21_V_per_m2": 3.81, "asymmetry": 0.15}, "H1": {"Vzz_1e21_V_per_m2": 3.06, "asymmetry": 0.2, "isotope": "2H", "quadrupole_coupling_size_MHz": 0.212, "highest_NQR_line_MHz": 0.169}, "H2": {"Vzz_1e21_V_per_m2": 2.77, "asymmetry": 0.09, "isotope": "2H", "quadrupole_coupling_size_MHz": 0.191, "highest_NQR_line_MHz": 0.148}, "H3": {"Vzz_1e21_V_per_m2": 3.41, "asymmetry": 0.16, "isotope": "2H", "quadrupole_coupling_size_MHz": 0.236, "highest_NQR_line_MHz": 0.186}, "H4": {"Vzz_1e21_V_per_m2": 2.77, "asymmetry": 0.08, "isotope": "2H", "quadrupole_coupling_size_MHz": 0.191, "highest_NQR_line_MHz": 0.147}, "H5": {"Vzz_1e21_V_per_m2": 2.74, "asymmetry": 0.09, "isotope": "2H", "quadrupole_coupling_size_MHz": 0.189, "highest_NQR_line_MHz": 0.146}, "H6": {"Vzz_1e21_V_per_m2": 2.74, "asymmetry": 0.08, "isotope": "2H", "quadrupole_coupling_size_MHz": 0.19, "highest_NQR_line_MHz": 0.146}, "H7": {"Vzz_1e21_V_per_m2": 2.38, "asymmetry": 0.03, "isotope": "2H", "quadrupole_coupling_size_MHz": 0.165, "highest_NQR_line_MHz": 0.125}, "H8": {"Vzz_1e21_V_per_m2": 2.85, "asymmetry": 0.09, "isotope": "2H", "quadrupole_coupling_size_MHz": 0.197, "highest_NQR_line_MHz": 0.152}, "H9": {"Vzz_1e21_V_per_m2": 2.73, "asymmetry": 0.07, "isotope": "2H", "quadrupole_coupling_size_MHz": 0.189, "highest_NQR_line_MHz": 0.145}, "H10": {"Vzz_1e21_V_per_m2": 2.76, "asymmetry": 0.09, "isotope": "2H", "quadrupole_coupling_size_MHz": 0.19, "highest_NQR_line_MHz": 0.147}, "O": {"Vzz_1e21_V_per_m2": 12.1, "asymmetry": 0.97, "isotope": "17O", "quadrupole_coupling_size_MHz": 7.51, "highest_NQR_line_MHz": 2.0}, "N1": {"Vzz_1e21_V_per_m2": -6.89, "asymmetry": 0.3, "Vzz_axis": "at 90° to the line to its nearest atom, an H", "isotope": "14N", "quadrupole_coupling_size_MHz": 3.41, "highest_NQR_line_MHz": 2.81}, "N2": {"Vzz_1e21_V_per_m2": -6.58, "asymmetry": 0.91, "Vzz_axis": "towards a neighbouring C", "isotope": "14N", "quadrupole_coupling_size_MHz": 3.25, "highest_NQR_line_MHz": 3.18}, "N3": {"Vzz_1e21_V_per_m2": -6.35, "asymmetry": 0.9, "Vzz_axis": "along a (towards a neighbouring C)", "isotope": "14N", "quadrupole_coupling_size_MHz": 3.14, "highest_NQR_line_MHz": 3.06}, "N4": {"Vzz_1e21_V_per_m2": 2.42, "asymmetry": 0.92, "Vzz_axis": "at 89° to the line to its nearest atom, an H", "isotope": "14N", "quadrupole_coupling_size_MHz": 1.19, "highest_NQR_line_MHz": 1.17}}}, "ground_state": {"method": "r²SCAN+rVV10", "program": "dft", "energy_above_hull_meV_per_atom": 190, "magnetic_order": "none"}, "notes_on_the_results": {"notes": ["By Löwdin's projections, N1's p orbital along the axis of Vzz holds 1.66 electrons, and the two across it 1.30 each on average; N2's p orbital along the axis of Vzz holds 1.48 electrons, and the two across it 1.16 each on average; N3's p orbital along the axis of Vzz holds 1.48 electrons, and the two across it 1.17 each on average. These counts move charge from anions to cations, so they compare only between sites with like neighbours, and to about 0.03 electron. In our tests such counts followed large changes of a gradient, but not always those of about 10%.", "Where the asymmetry is near 1, Vzz's sign and axis say little.", "The remaining notes are on the crystal's structure and ground state.", "Its volume ends 6% smaller than in the measured structure from which it began. The calculation leaves out thermal and zero-point expansion."]}, "run_times": {"this_property": ["r²SCAN+rVV10 single point with electric field gradients (42 atoms, 100 k-points): 19 s on 16 vCPUs (AMD EPYC).", "r²SCAN+rVV10 single point (42 atoms, 100 k-points): 23 s on 16 vCPUs (AMD EPYC).", "Together these used 11 vCPU-minutes."]}}